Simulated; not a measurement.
{"formula": "RbFeRu2O8", "space_group": "C2/m", "property": "relaxed structure and formation energy", "method": {"name": "r²SCAN+U (U = 2.5 eV on Fe)", "program": "dft", "known_error": "On oxides and halides with a U in our tests, it missed measured formation enthalpies by 0.03 eV per atom and volumes by 1% on average. Its competing phases and elements may have used any of our builds. Put on one zero, their energies agreed within 0.13 meV per atom in nine of ten, but about one magnetic run in fifty ended in another state."}, "notes": ["A learned potential took the relaxation's first steps, and DFT finished it. No distortion of lower symmetry was looked for, except any that an order of spins or orbitals brings, so the crystal may be unstable against one.", "The hull is built from a list of measured and predicted phases of these elements, in the same method. Most of those were relaxed by a learned potential and then loosely by DFT, which in a few left the potential's cell as it was.", "The energies of the metals with a U, and of O₂, F₂ and Cl₂, each have a shift that is fitted to measured formation enthalpies.", "A label such as O1 counts that element's sites, in the structure's order.", "The formation energy is relative to bcc Rb, Fe's fitted energy, hcp Ru and O₂'s fitted energy.", "Our list of phases has no other structure of this formula, so none was compared.", "Its gap is called direct or indirect in the zone of the magnetic cell, which is twice as large as the crystal's primitive cell and folds its bands.", "The calculation leaves out spin–orbit coupling, which is strong on Ru, and can change or remove the moments, and with them the order and any gap.", "r²SCAN+U can choose the wrong magnetic order, or give one to a crystal that really has none."], "caution": "Some of these results are doubtful; see the notes after them.", "values": {"formation_energy_eV_per_atom": -1.264, "energy_above_hull_meV_per_atom": 91, "band_gap_eV": 0.68, "gap_is_direct": false, "least_direct_gap_eV": 0.79, "density_g_per_cm3": 4.01, "volume_Å3_per_atom": 16.25, "magnetic_order": "antiferromagnetic", "kind_of_order_is_decided_in_this_method": false, "net_moment_μB_per_formula_unit": 0.0, "dimensions_of_bonding": 3, "is_polar": false, "nearest_neighbours_Å": {"Ru–O": 1.72, "Fe–O": 1.96, "Rb–O": 2.96}, "neighbours": {"Rb": "10 O (6 at 2.96 and 4 at 3.31 Å)", "Fe": "6 O (2 at 1.96 and 4 at 2.02 Å) [FeO₆ octahedron]", "Ru": "4 O (1 at 1.72 and 3 at 1.78 Å) [RuO₄ tetrahedron, angles 106 to 114°]", "O1": "1 Ru at 1.78 Å and 1 Fe at 1.96 Å (Ru–O–Fe 136°)", "O2": "1 Ru at 1.72 Å and 3 Rb (1 at 2.96 and 2 at 3.31 Å)", "O3": "1 Ru at 1.78 Å, 1 Fe at 2.02 Å (Ru–O–Fe 133°) and 1 Rb at 2.96 Å"}, "shortest_distances_of_other_pairs_Å": {"Fe–Ru": 3.46, "Rb–Ru": 3.79, "Ru–Ru": 4.0}, "lowest_mixture_of_other_formulas": [{"formula": "FeRuO4", "space_group": "P2_1/c", "share_of_atoms": 0.5, "formation_energy_eV_per_atom": -1.389, "structure_is_from": "Alexandria"}, {"formula": "RbRuO4", "space_group": "I4_1/a", "share_of_atoms": 0.5, "formation_energy_eV_per_atom": -1.32, "structure_is_by_analogy": true}], "energy_above_that_mixture_meV_per_atom": 91}, "structure": {"cell": {"a": 8.431, "b": 5.732, "c": 8.147, "beta": 97.92}, "sites": [["Rb", "2a", 0, 0, 0], ["Fe", "2c", 0, 0, 0.5], ["Ru", "4i", 0.3892, 0, 0.7016], ["O", "4i", 0.2344, 0, 0.5299], ["O", "4i", 0.3201, 0, 0.891], ["O", "8j", -0.0038, 0.244, 0.3201]], "relaxed_in": "r²SCAN+U (U = 2.5 eV on Fe)", "before_relaxation": {"source": "a calculated one from the Alexandria database", "space_group": "C2/m", "cell": {"a": 8.751, "b": 5.8, "c": 8.343, "beta": 96.18}, "sites": [["Rb", "2a", 0, 0, 0], ["Fe", "2c", 0, 0, 0.5], ["Ru", "4i", 0.3805, 0, 0.7004], ["O", "4i", 0.2276, 0, 0.5381], ["O", "4i", 0.3142, 0, 0.8913], ["O", "8j", 0.0081, 0.2428, 0.3233]]}}, "notes_on_the_results": {"notes": ["Through its 6 O, Fe shares corners with 6 Ru. Through its 4 O, Ru shares corners with 3 Fe. That count leaves out Rb.", "The magnetic order is undecided, since the lowest states are too close to rank with confidence.", "The gap depends on the order: in r²SCAN+U and on the same k-points, another state, with a net moment of 1.0 μB per formula unit, has a gap that is 0.06 eV narrower.", "Occupations of the d shells' natural orbitals, out of 1 for each spin, with U = 2.5 eV on Fe: Fe, majority 0.99 × 3, 0.97 × 2 and minority 0.27 × 2, 0.16, 0.12, 0.06.", "The crystal has moments on Ru, which has no U, and in our tests on such compounds the gap in r²SCAN+U was typically a third of HSE06's."]}, "run_times": {"relaxation_and_ground_state": ["The learned potential PET-OMat, first guess at the structure, which DFT may not use (12 atoms): 10 s on 4 vCPUs (AMD EPYC).", "r²SCAN+U single point, 4 runs (12 atoms): from 21 s (128 k-points, light settings) to 35 s (48 k-points, spin-polarised) on 4 vCPUs (Intel Xeon), summing to 1.8 min.", "r²SCAN+U single point, 25 runs (spin-polarised): from 5 s (12 atoms, 144 k-points, light settings) to 32 s (24 atoms, 98 k-points) on 16 vCPUs, summing to 4.9 min.", "r²SCAN+U search for the lowest filling of the orbitals (12 atoms, 16 k-points, spin-polarised, light settings): 30 s on 4 vCPUs (Intel Xeon).", "r²SCAN+U relaxation, 3 runs (spin-polarised): from 15 s (12 atoms, 96 k-points, 8 steps) to 33 s (12 atoms, 196 k-points, 7 steps) on 16 vCPUs (AMD EPYC), summing to 76 s.", "r²SCAN+U single point with band energies, 2 runs (24 atoms, 98 k-points, spin-polarised): 29 s (bands at 41 k-points) and 36 s (bands at 137 k-points) on 16 vCPUs (AMD EPYC).", "Together these used 2.1 vCPU-hours."]}}